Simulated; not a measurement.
{"material": "amorphous Si₇₆C₂₄ at 2.525 g/cm³", "family": "covalent amorphous films", "design": {"base": "Si", "second": "C", "second_percent": 24, "third": null, "third_percent": 0, "fourth": null, "fourth_percent": 0, "packing": 104}, "nominal_atomic_percent": {"C": 24.0, "Si": 76.0}, "method": "One cell of this glass, which learned potentials quenched from the melt and DFT then relaxed. One cell's values scatter about the glass's. Springs hindered gas molecules from forming while it was hot, and where there is Si they also hinder any O from bonding to C or H. The density is an input. So fast a quench leaves far more dangling bonds than a real film has, and the composition may really crystallise or unmix. VASP then calculated the cells in r²SCAN+rVV10 at one k-point, without spin. A cell counts as relaxed if no force is over 0.15 eV/Å. A learned potential proposes how the ions follow a strain or a field, and directions in which it slides are pinned. That can leave one cell's modulus a fifth too high. The moduli are Voigt's averages, an upper bound. Neighbours are counted within 0.4 Å of the sum of their covalent radii but not across four-membered rings, and their means are over the atoms other than hydrogen. The mean bond length averages each kind of bond's median, and leaves out bonds to hydrogen. The formation energy is from the elements' crystals and molecules, whose runs had their own cutoff and k-meshes, with no correction. The electrons' responses are plain r²SCAN's. The spectrum is of independent electrons on a finer mesh, with the empty bands raised by HSE06's shift. The index is at 633 nm, from ε∞ in a finite field, with that spectrum's dispersion. A defect's absorption can pull a cell's index below √ε∞.", "check_against_measurements": {"summary": "Against measurements on deposited films, at their measured densities, this method's mean error, and its root-mean-square error in a change, were: Young's modulus 15% high and 31% (9 cases, and 4 with no value); index 31% high and 76% (10 cases, and 7 with no value); dielectric constant κ 4% low and 23% (13 cases, and 1 with no value). Over amorphous materials of all sorts, they were 1% high and 2% for 50 bond lengths, and 1% high and 13% for 53 coordination numbers. The index did no better than predicting no change. No formation energy or thermal conductivity was compared.", "properties": {"Young's modulus": {"bar": "missed, with an error in a change of 31%, against a bar of 22% and 143% for predicting no change", "least_change_taken_as_resolved": "37%"}, "dielectric constant κ": {"bar": "missed, with an error in a change of 23%, against a bar of 15% and 40% for predicting no change", "least_change_taken_as_resolved": "27%"}, "mean bond length": {"bar": "missed, with an error in a change of 2.7% among films, against a bar of 2% and 22% for predicting no change", "least_change_taken_as_resolved": "4%"}, "mean coordination number": {"bar": "missed, with an error in a change of 13% (15% among films), against a bar of 10% and 69% for predicting no change", "least_change_taken_as_resolved": "17%"}}, "failed": {"refractive index": "an error in a change of 76%, against a bar of 3.5% and 18% for predicting no change"}}, "doubts": ["Its gap in r²SCAN is under 0.25 eV on the spectrum's finer mesh, and defect levels often inflate such a cell's ε∞, which here is 14.8."], "atoms_in_the_cell": {"C": 24, "Si": 76}, "density_g_per_cm3": 2.525, "youngs_modulus_gpa": 160.386, "mean_coordination": 4.0, "mean_bond_length_angstrom": 2.155, "formation_energy_ev_per_atom": 0.22, "pressure_gpa": -2.72, "static_dielectric_constant": 17.821, "refractive_index": 3.88, "bulk_modulus_gpa": 92.433, "shear_modulus_gpa": 66.231, "electronic_dielectric_constant": 14.764, "hse06_gap_between_levels_at_gamma_ev": 0.591, "failures": [], "structure_from_the_learned_potential": {"cubic_cell_side_angstrom": 11.68, "positions_angstrom": {"C": [[8.162, 1.528, 10.108], [10.186, 11.18, 9.916], [4.79, 11.475, 6.234], [6.084, 2.439, 7.908], [11.095, 9.514, 0.804], [2.862, 0.493, 0.229], [4.381, 9.67, 10.983], [5.199, 0.405, 9.866], [9.316, 9.274, 3.41], [7.399, 11.355, 7.915], [3.722, 11.465, 3.311], [7.214, 9.314, 5.721], [7.395, 10.286, 10.806], [5.696, 11.573, 1.189], [1.436, 10.174, 10.184], [9.31, 11.679, 5.44], [6.814, 11.155, 3.543], [2.362, 9.304, 1.468], [5.566, 2.054, 4.774], [4.541, 2.518, 1.893], [8.919, 0.057, 1.237], [8.728, 8.603, 8.523], [2.704, 2.461, 4.426], [5.663, 9.325, 8.359]], "Si": [[11.613, 3.023, 8.937], [8.251, 8.097, 6.767], [11.151, 7.585, 0.575], [8.195, 5.947, 1.558], [6.882, 4.555, 2.912], [3.725, 3.637, 10.42], [4.619, 7.749, 8.611], [7.389, 9.804, 9.025], [10.427, 6.152, 10.353], [8.662, 11.624, 11.028], [9.436, 4.459, 0.012], [3.622, 3.986, 1.116], [3.106, 10.727, 6.847], [10.749, 10.527, 6.069], [7.661, 2.956, 7.006], [3.575, 1.257, 10.321], [6.171, 10.368, 6.88], [2.968, 5.042, 7.1], [9.016, 6.406, 5.292], [9.864, 1.255, 9.137], [3.748, 9.552, 2.769], [9.302, 1.638, 4.375], [10.04, 1.313, 2.15], [5.264, 0.201, 4.405], [10.637, 5.006, 8.119], [7.53, 3.138, 10.914], [8.413, 6.999, 9.574], [2.523, 6.943, 5.703], [11.146, 2.901, 0.702], [1.881, 4.657, 9.304], [0.88, 6.4, 2.173], [8.299, 5.006, 8.151], [2.741, 10.288, 11.577], [6.96, 6.162, 6.378], [11.087, 3.021, 5.165], [11.589, 10.791, 11.076], [2.28, 11.448, 8.999], [4.612, 5.296, 2.974], [0.891, 8.743, 9.07], [10.334, 9.728, 8.527], [7.219, 0.58, 2.017], [1.12, 11.661, 6.079], [5.16, 5.619, 7.791], [8.19, 10.395, 4.542], [6.434, 7.859, 4.719], [0.988, 0.973, 0.379], [4.17, 7.49, 4.065], [6.673, 1.031, 8.977], [5.733, 10.941, 11.226], [4.326, 3.011, 3.715], [4.536, 7.796, 11.025], [7.559, 9.036, 0.541], [4.923, 1.762, 6.566], [6.884, 6.985, 11.468], [8.429, 7.559, 3.346], [0.667, 9.795, 2.211], [0.511, 0.496, 2.562], [10.957, 5.302, 5.762], [4.453, 10.445, 9.263], [8.721, 0.724, 7.095], [4.101, 0.723, 1.637], [1.109, 2.882, 3.584], [7.262, 2.918, 4.683], [6.441, 2.76, 1.483], [0.491, 6.908, 4.488], [2.259, 0.632, 4.124], [0.718, 2.116, 6.933], [2.645, 8.499, 7.438], [6.007, 9.981, 2.168], [9.414, 9.898, 1.619], [11.074, 9.034, 4.18], [1.245, 4.138, 1.653], [5.809, 3.833, 9.211], [2.445, 7.497, 0.749], [2.818, 2.841, 6.278], [1.143, 6.796, 10.415]]}}, "structure_relaxed_by_dft": {"cubic_cell_side_angstrom": 11.68, "positions_angstrom": {"C": [[8.204, 1.536, 10.094], [10.203, 11.152, 9.898], [4.757, 11.496, 6.254], [6.075, 2.444, 7.925], [11.045, 9.49, 0.856], [2.869, 0.461, 0.236], [4.422, 9.64, 11.038], [5.223, 0.416, 9.901], [9.279, 9.307, 3.449], [7.397, 11.358, 7.936], [3.721, 11.463, 3.316], [7.192, 9.369, 5.77], [7.41, 10.279, 10.825], [5.702, 11.586, 1.205], [1.46, 10.117, 10.201], [9.3, 0.007, 5.453], [6.801, 11.165, 3.548], [2.348, 9.275, 1.491], [5.578, 2.072, 4.785], [4.576, 2.529, 1.863], [8.909, 0.073, 1.239], [8.73, 8.582, 8.522], [2.713, 2.466, 4.374], [5.652, 9.326, 8.382]], "Si": [[11.574, 3.091, 8.824], [8.174, 8.095, 6.793], [10.71, 7.509, 0.897], [8.387, 6.116, 1.568], [6.979, 4.609, 2.878], [3.666, 3.604, 10.39], [4.604, 7.747, 8.62], [7.388, 9.797, 9.047], [10.529, 6.268, 10.547], [8.676, 11.623, 11.017], [9.53, 4.436, 11.642], [3.616, 3.985, 1.092], [3.043, 10.725, 6.833], [10.758, 10.526, 6.069], [7.671, 2.978, 7.034], [3.566, 1.213, 10.316], [6.148, 10.405, 6.918], [2.984, 5.016, 7.054], [8.964, 6.441, 5.224], [9.907, 1.243, 9.11], [3.745, 9.545, 2.785], [9.304, 1.625, 4.366], [10.064, 1.293, 2.154], [5.254, 0.213, 4.415], [10.815, 5.186, 7.979], [7.578, 3.165, 10.898], [8.514, 6.968, 9.596], [2.473, 6.931, 5.712], [11.185, 2.872, 0.651], [1.854, 4.641, 9.207], [0.812, 6.406, 2.13], [8.467, 5.048, 8.082], [2.757, 10.249, 11.604], [6.958, 6.133, 6.432], [11.086, 2.993, 5.073], [11.588, 10.726, 11.092], [2.32, 11.374, 9.014], [4.666, 5.317, 2.952], [0.901, 8.693, 9.066], [10.347, 9.699, 8.514], [7.22, 0.604, 2.02], [1.104, 0.005, 6.018], [5.157, 5.617, 7.821], [8.168, 10.419, 4.571], [6.408, 7.898, 4.822], [0.994, 0.912, 0.387], [4.152, 7.497, 4.125], [6.684, 1.033, 8.996], [5.759, 10.953, 11.249], [4.352, 3.026, 3.687], [4.553, 7.756, 11.058], [7.541, 9.029, 0.567], [4.904, 1.772, 6.576], [6.935, 6.968, 11.446], [8.288, 7.643, 3.345], [0.64, 9.765, 2.227], [0.506, 0.46, 2.562], [10.895, 5.255, 5.623], [4.472, 10.446, 9.317], [8.733, 0.731, 7.121], [4.106, 0.727, 1.632], [1.108, 2.859, 3.512], [7.285, 2.949, 4.682], [6.486, 2.8, 1.475], [0.468, 6.868, 4.446], [2.263, 0.641, 4.1], [0.696, 2.14, 6.857], [2.628, 8.477, 7.437], [5.997, 9.985, 2.165], [9.383, 9.927, 1.65], [11.04, 9.011, 4.199], [1.255, 4.148, 1.621], [5.756, 3.813, 9.248], [2.403, 7.462, 0.696], [2.813, 2.841, 6.231], [1.139, 6.682, 10.334]]}}, "run_times": ["melt and quenches on learned NEPs in LAMMPS, and an anneal on PET-MAD-S 1.6, 6 runs (100 atoms): 3,914 to 5,469 s each on 4 vCPUs (AMD EPYC).", "r²SCAN+rVV10 relaxation in VASP, 6 runs (100 atoms): 258 to 940 s each on 16 vCPUs (AMD EPYC, Intel Xeon).", "r²SCAN response to a field in VASP, 3 runs (100 atoms): 958 to 3,242 s each on 16 vCPUs (AMD EPYC, Intel Xeon).", "r²SCAN+rVV10 force constants in VASP, 3 runs (100 atoms): 370 to 1,051 s each on 16 vCPUs (AMD EPYC, Intel Xeon).", "r²SCAN+rVV10 elastic constants in VASP, 6 runs (100 atoms): 897 to 1,772 s each on 16 vCPUs (AMD EPYC).", "HSE06 levels in VASP, 4 runs (100 atoms): 79 to 142 s each on 16 vCPUs (AMD EPYC, Intel Xeon).", "r²SCAN optical spectrum in VASP, 4 runs (100 atoms): 421 to 785 s each on 16 vCPUs (AMD EPYC).", "r²SCAN response to a field in VASP, with no result: 103 s on 16 vCPUs (AMD EPYC)."]}